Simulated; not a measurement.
{"molecule": "WCp(NO)", "what": "How (cyclopentadienyl)(nitrosyl)tungsten ionises, takes up an electron and breaks into ions, in the gas", "formula": "C5H5NOW", "ligands": {"Cp": "cyclopentadienyl", "NO": "nitrosyl"}, "about": "Each species is calculated as one molecule in vacuum, in its lowest form found. Molecules are chosen to fill series, and some have never been made.", "series": ["The ions of WCp(CO)ₙ(NO), in the gas", "Ions by the loss of Cp from WCp(CO)ₙ(NO), in the gas", "Ions by the loss of NO from WCp(CO)ₙ(NO), in the gas"], "method": {"program": "PySCF 2.15.1, with density fitting. Our own code converges most of its orbitals, by direct minimisation, moves the atoms, and does some of its sums in a faster order.", "structures": "Relaxed in ωB97X-D3(BJ) and def2-TZVP (def2-SVP on C and H past 12 atoms), with core potentials beyond Kr, and with diffuse s and p functions for an anion. Differences of its forces gave the harmonic vibrations. Hirshfeld's charges and spins rest on spherical, spin-restricted Hartree–Fock atoms in their ground configurations, with fractional fillings.", "search": "A neutral's shapes, conformers and spins were searched with the learned potential OrbMol-v2, and then with DFT. Each ion was relaxed in its likely spins, first in def2-SVP, from the neutral's structure, from forms that the potential proposed and, with up to 8 atoms, from stretched and bent ones. It's the lowest form that any start reached, even if its bonds changed. Other isomers weren't searched for, and may lie lower.", "energies": "Differences of single points on those structures, with all electrons and scalar relativity (X2C), in x2c-TZVPPall with diffuse s, p and d functions (on H, x2c-TZVPall with a diffuse s). Each electronic state is the lowest found in ωB97X-D3(BJ), and the other methods start from it. Open shells are unrestricted, and so is a singlet where that was found to lower it. The main method is ωB97M-V, whose VV10 term is added after convergence, and B2GP-PLYP is a double hybrid. Each species has the spin that is lowest in ωB97M-V, unless all three other functionals put another lower. PBE0, and r²SCAN more so, tend to spread a hole or an extra electron too widely, which makes such ions too stable. An anion counts only if it holds its electron, in ωB97M-V and at its own structure, since the energy of one that doesn't depends on the basis.", "CCSD(T)": "On BHandHLYP's determinant of the same state, in x2c-QZVPPall with diffuse s to f functions (on H, x2c-TZVPPall with diffuse s and p). The empty orbitals are cut to the natural ones with fillings over about 10⁻⁴, and MP2 adds the rest. The valence is correlated, with the outer core of groups 1 to 12 and the filled d shell of groups 13 and 14. It isn't extrapolated to a complete basis.", "shared_terms": "Every method's value includes the same spin–orbit shift, from two-component X2C with Boettger's screening, in a split-valence basis, with 30% exact and 70% non-collinear Slater exchange, whose spin part is scaled where a transition metal's spin would otherwise change. In tests that scaling itself lowered a state by up to 0.14 eV (2% of an ionisation energy), and which states had it isn't recorded. The shift can also miss much of a degenerate level's lowering, which matters most in small radicals of heavy metals. Adiabatic values and thresholds are for 0 K, with the same unscaled zero-point energies. Vertical ones have none. An affinity is positive where the anion lies below the neutral.", "neutrals_whose_search_was_refined_in_PBE0-D3(BJ)_in_dft": ["Cp", "NO"]}, "checks_against_measurements": ["On 24 measured vertical ionisation energies of transition metals' compounds (d⁰ and d¹⁰ halides and oxides, metallocenes and two carbonyls), ωB97M-V is off by a mean of 0.22 eV (2.3%), which passes the limit of 5% that was set beforehand, as do its trends. It had no case like this one, so this counts as unchecked.", "On 23 measured adiabatic ionisation energies of transition metals' compounds (small oxides, carbonyls, Cp compounds and three monofluorides), ωB97M-V is off by a mean of 0.22 eV (2.9%), which passes the limit of 5% that was set beforehand, as do its trends. It had no case like this one, so this counts as unchecked.", "On 36 measured adiabatic electron affinities of transition metals' compounds (mostly oxides and carbonyls, with only two halides), ωB97M-V is off by a mean of 0.20 eV (9.8%), which passes the limit of 12% that was set beforehand, as do its trends. It had no case like this one, so this counts as unchecked.", "On 14 measured vertical detachment energies (two thirds of them of metal halides' closed-shell anions), ωB97M-V is off by a mean of 0.13 eV (2.7%), but that is too few to judge. It gave no value for 1 more. Its mean signed error is -2.0%, and its largest is 0.22 eV. Its differences between related molecules are 17% off, and 5 of the 5 that are clearly not zero have the right sign. The other methods' mean errors are PBE0-D3(BJ) 11.1% on 14, r²SCAN-D4 15.0% on 14, B2GP-PLYP-D3(BJ) 5.4% on 14, CCSD(T) 1.2% on 14.", "On 16 measured thresholds of dissociative ionisation (of halomethanes, three hydrides and three carbonyls), ωB97M-V is off by a mean of 0.25 eV (2.1%), which passes the limit of 3% that was set beforehand, as do its trends. It had no case like this one, so this counts as unchecked.", "Vertical affinities and the other thresholds have no check of their own."], "check_of_the_search": "120 of these molecules, of up to 25 atoms, were drawn at random and calculated again from other starts, with twice the search. Of 63 main-group ones, 59 kept their ionisation energies and adiabatic affinity within 0.05 eV (about 0.5% of an ionisation energy), and in 1 a value changed by over 0.2 eV or only one search found the ion. Of 57 with a transition metal, 54 kept their ionisation energies and adiabatic affinity within 0.05 eV (about 0.5% of an ionisation energy), and in none a value changed by over 0.2 eV or only one search found the ion.", "check_in_a_second_code": "Psi4 1.11 repeated ωB97M-V's single points for 56 small molecules drawn at random, from its own first guess and with no search for the electronic state. Of 99 adiabatic ionisation energies and affinities, 88 agree within 0.02 eV (about 0.2% of an ionisation energy, or 1% of an affinity), and 9 differ by over 0.1 eV. In 8 of those Psi4's total energies are the higher, as they would be if it stopped in a higher state. The median difference is 0.3 meV. ", "doubts": ["Some of these results are doubtful; see the notes after them."], "ionisation": {"vertical_ionisation_energy": {"eV": {"ωB97M-V": 6.68, "PBE0-D3(BJ)": 6.69, "r²SCAN-D4": 6.73, "B2GP-PLYP-D3(BJ)": 6.75, "CCSD(T)": 6.82}, "agreement": "They agree on its sign, and span 0.14 eV (2% of ωB97M-V's).", "of_which_eV": {"spin–orbit": 0.08}}, "adiabatic_ionisation_energy": {"eV": {"ωB97M-V": 6.54, "PBE0-D3(BJ)": 6.52, "r²SCAN-D4": 6.56, "B2GP-PLYP-D3(BJ)": 6.6, "CCSD(T)": 6.59}, "agreement": "They agree on its sign, and span 0.08 eV (1% of ωB97M-V's).", "of_which_eV": {"zero-point": 0.03, "spin–orbit": 0.09}}, "the_ion's_relaxation_from_the_neutral's_structure_in_ωB97M-V_eV": -0.18, "the_orbital_that_is_emptied_in_ωB97M-V": {"percent_on": {"W 5d": 37, "O 2p": 24, "C 2p": 19, "N 2p": 15, "beyond the free atoms' filled and partly filled shells": 6}, "rms_radius_Å": 2.0, "without_that_electron_it_is_a": "doublet"}}, "attachment": {"vertical_electron_affinity": {"eV": {"ωB97M-V": 1.21, "PBE0-D3(BJ)": 1.23, "r²SCAN-D4": 1.24, "B2GP-PLYP-D3(BJ)": 1.35, "CCSD(T)": 1.4}, "agreement": "They agree on its sign, and span 0.19 eV (16% of ωB97M-V's).", "of_which_eV": {"spin–orbit": -0.1}}, "adiabatic_electron_affinity": {"eV": {"ωB97M-V": 1.39, "PBE0-D3(BJ)": 1.33, "r²SCAN-D4": 1.33, "B2GP-PLYP-D3(BJ)": 1.53, "CCSD(T)": 1.52}, "agreement": "They agree on its sign, and span 0.20 eV (14% of ωB97M-V's).", "of_which_eV": {"zero-point": 0.05, "spin–orbit": -0.12}}, "anion's_vertical_detachment_energy": {"eV": {"ωB97M-V": 1.5, "PBE0-D3(BJ)": 1.52, "r²SCAN-D4": 1.54, "B2GP-PLYP-D3(BJ)": 1.67, "CCSD(T)": 1.74}, "agreement": "They agree on its sign, and span 0.24 eV (16% of ωB97M-V's).", "of_which_eV": {"spin–orbit": -0.11}}, "the_ion's_relaxation_from_the_neutral's_structure_in_ωB97M-V_eV": -0.15, "the_extra_electron's_orbital_in_the_relaxed_anion_in_ωB97M-V": {"percent_on": {"W 5d": 30, "O 2p": 22, "W 6s": 18, "N 2p": 12, "C 2p": 10, "beyond the free atoms' filled and partly filled shells": 8}, "rms_radius_Å": 2.1, "without_that_electron_it_is_a": "triplet"}}, "breaking": {"a_threshold_is": "The least energy that an electron has to bring, for two parts at rest in their lowest forms. An ion can appear later than that, since no barrier or rate of breaking is calculated, and attachment happens only at the molecule's resonances, which aren't calculated either. A negative threshold means that the step gives out energy. To break a bond into neutrals or an ion pair, an electron usually has to excite the molecule first, which can take several eV more than the energy given. Only the breaks that are listed were calculated, and another, such as one within a ligand or the loss of H2 or HX, may need less.", "breaks": [{"parts": [{"species": "W(NO)", "name": "nitrosyltungsten", "spins": {"W(NO)": "quartet", "W(NO)⁺": "quintet", "W(NO)⁻": "triplet"}, "in_ωB97M-V_eV": {"adiabatic ionisation energy": 7.88, "adiabatic electron affinity": 1.79}}, {"species": "Cp", "name": "cyclopentadienyl radical", "spins": {"Cp": "doublet", "Cp⁺": "triplet", "Cp⁻": "singlet"}, "in_ωB97M-V_eV": {"adiabatic ionisation energy": 8.32, "adiabatic electron affinity": 1.78}}], "thresholds": [{"bond dissociation energy at 0 K": "WCp(NO) → W(NO) + Cp", "eV": {"ωB97M-V": 4.35, "PBE0-D3(BJ)": 4.17, "r²SCAN-D4": 4.11, "B2GP-PLYP-D3(BJ)": 4.57, "CCSD(T)": 4.33}, "agreement": "They agree on its sign, and span 0.46 eV (11% of ωB97M-V's).", "of_which_eV": {"zero-point": -0.18, "spin–orbit": 0.19}}, {"dissociative ionisation": "e⁻ + WCp(NO) → W(NO)⁺ + Cp + 2 e⁻", "eV": {"ωB97M-V": 12.23, "PBE0-D3(BJ)": 12.25, "r²SCAN-D4": 12.27, "B2GP-PLYP-D3(BJ)": 12.59, "CCSD(T)": 12.39}, "agreement": "They agree on its sign, and span 0.36 eV (3% of ωB97M-V's).", "of_which_eV": {"zero-point": -0.19, "spin–orbit": 0.18}, "dissociation_energy_of_WCp(NO)⁺_into_these_in_ωB97M-V_eV": 5.69}, {"dissociative ionisation": "e⁻ + WCp(NO) → W(NO) + Cp⁺ + 2 e⁻", "eV": {"ωB97M-V": 12.67, "PBE0-D3(BJ)": 12.42, "r²SCAN-D4": 12.31, "B2GP-PLYP-D3(BJ)": 12.75, "CCSD(T)": 12.72}, "agreement": "They agree on its sign, and span 0.44 eV (3% of ωB97M-V's).", "of_which_eV": {"zero-point": -0.11, "spin–orbit": 0.19}, "dissociation_energy_of_WCp(NO)⁺_into_these_in_ωB97M-V_eV": 6.12}, {"dissociative attachment": "e⁻ + WCp(NO) → W(NO)⁻ + Cp", "eV": {"ωB97M-V": 2.56, "PBE0-D3(BJ)": 2.65, "r²SCAN-D4": 2.62, "B2GP-PLYP-D3(BJ)": 2.74, "CCSD(T)": 2.37}, "agreement": "They agree on its sign, and span 0.37 eV (14% of ωB97M-V's).", "of_which_eV": {"zero-point": -0.19, "spin–orbit": 0.17}, "dissociation_energy_of_WCp(NO)⁻_into_these_in_ωB97M-V_eV": 3.95}, {"dissociative attachment": "e⁻ + WCp(NO) → W(NO) + Cp⁻", "eV": {"ωB97M-V": 2.57, "PBE0-D3(BJ)": 2.44, "r²SCAN-D4": 2.42, "B2GP-PLYP-D3(BJ)": 2.73, "CCSD(T)": 2.52}, "agreement": "They agree on its sign, and span 0.31 eV (12% of ωB97M-V's).", "of_which_eV": {"zero-point": -0.18, "spin–orbit": 0.19}, "dissociation_energy_of_WCp(NO)⁻_into_these_in_ωB97M-V_eV": 3.95}, {"ion pair": "e⁻ + WCp(NO) → W(NO)⁺ + Cp⁻ + e⁻", "eV": {"ωB97M-V": 10.45, "PBE0-D3(BJ)": 10.52, "r²SCAN-D4": 10.58, "B2GP-PLYP-D3(BJ)": 10.75, "CCSD(T)": 10.58}, "agreement": "They agree on its sign, and span 0.30 eV (3% of ωB97M-V's).", "of_which_eV": {"zero-point": -0.18, "spin–orbit": 0.18}}]}, {"parts": [{"species": "WCp", "name": "(cyclopentadienyl)tungsten", "spins": {"WCp": "quartet", "WCp⁺": "quintet", "WCp⁻": "triplet"}, "in_ωB97M-V_eV": {"adiabatic ionisation energy": 6.2, "adiabatic electron affinity": 0.8}}, {"species": "NO", "name": "nitric oxide", "spins": {"NO": "doublet", "NO⁺": "singlet", "NO⁻": "triplet"}, "in_ωB97M-V_eV": {"adiabatic ionisation energy": 9.35, "adiabatic electron affinity": 0.11}}], "thresholds": [{"bond dissociation energy at 0 K": "WCp(NO) → WCp + NO", "eV": {"ωB97M-V": 3.64, "PBE0-D3(BJ)": 3.93, "r²SCAN-D4": 4.29, "B2GP-PLYP-D3(BJ)": 3.68, "CCSD(T)": 3.81}, "agreement": "They agree on its sign, and span 0.65 eV (18% of ωB97M-V's).", "of_which_eV": {"zero-point": -0.14, "spin–orbit": 0.02}}, {"dissociative ionisation": "e⁻ + WCp(NO) → WCp⁺ + NO + 2 e⁻", "eV": {"ωB97M-V": 9.84, "PBE0-D3(BJ)": 10.15, "r²SCAN-D4": 10.5, "B2GP-PLYP-D3(BJ)": 9.98, "CCSD(T)": 10.13}, "agreement": "They agree on its sign, and span 0.66 eV (7% of ωB97M-V's).", "of_which_eV": {"zero-point": -0.09, "spin–orbit": 0.1}, "dissociation_energy_of_WCp(NO)⁺_into_these_in_ωB97M-V_eV": 3.3}, {"dissociative ionisation": "e⁻ + WCp(NO) → WCp + NO⁺ + 2 e⁻", "eV": {"ωB97M-V": 12.99, "PBE0-D3(BJ)": 13.5, "r²SCAN-D4": 13.87, "B2GP-PLYP-D3(BJ)": 13.02, "CCSD(T)": 13.02}, "agreement": "They agree on its sign, and span 0.88 eV (7% of ωB97M-V's).", "of_which_eV": {"zero-point": -0.11, "spin–orbit": 0.03}, "dissociation_energy_of_WCp(NO)⁺_into_these_in_ωB97M-V_eV": 6.45}, {"dissociative attachment": "e⁻ + WCp(NO) → WCp⁻ + NO", "eV": {"ωB97M-V": 2.85, "PBE0-D3(BJ)": 3.25, "r²SCAN-D4": 3.49, "B2GP-PLYP-D3(BJ)": 2.97, "CCSD(T)": 2.79}, "agreement": "They agree on its sign, and span 0.70 eV (25% of ωB97M-V's).", "of_which_eV": {"zero-point": -0.17, "spin–orbit": 0.0}, "dissociation_energy_of_WCp(NO)⁻_into_these_in_ωB97M-V_eV": 4.23}, {"dissociative attachment": "e⁻ + WCp(NO) → WCp + NO⁻", "eV": {"ωB97M-V": 3.54, "PBE0-D3(BJ)": 3.73, "r²SCAN-D4": 3.99, "B2GP-PLYP-D3(BJ)": 3.62, "CCSD(T)": 3.8}, "agreement": "They agree on its sign, and span 0.45 eV (13% of ωB97M-V's).", "of_which_eV": {"zero-point": -0.17, "spin–orbit": 0.03}, "dissociation_energy_of_WCp(NO)⁻_into_these_in_ωB97M-V_eV": 4.92}, {"ion pair": "e⁻ + WCp(NO) → WCp⁺ + NO⁻ + e⁻", "eV": {"ωB97M-V": 9.74, "PBE0-D3(BJ)": 9.96, "r²SCAN-D4": 10.21, "B2GP-PLYP-D3(BJ)": 9.92, "CCSD(T)": 10.12}, "agreement": "They agree on its sign, and span 0.47 eV (5% of ωB97M-V's).", "of_which_eV": {"zero-point": -0.13, "spin–orbit": 0.1}}]}], "notes": ["In ωB97M-V the lowest dissociative ionisation here is e⁻ + WCp(NO) → WCp⁺ + NO + 2 e⁻, at 9.84 eV. It's the lowest in the other methods too.", "In ωB97M-V the lowest dissociative attachment here is e⁻ + WCp(NO) → W(NO)⁻ + Cp, at 2.56 eV. Another is lower in PBE0-D3(BJ) and r²SCAN-D4."]}, "structures": [{"species": "WCp(NO)", "spin": "triplet", "⟨S²⟩_in_ωB97M-V": 2.22, "spins_relaxed": ["singlet", "triplet", "quintet"], "electronic_energies_of_other_low_spins_over_this_one_eV": {"quintet": {"ωB97M-V": 0.02, "PBE0-D3(BJ)": 0.13, "r²SCAN-D4": 0.26, "B2GP-PLYP-D3(BJ)": 0.07}, "singlet": {"ωB97M-V": 0.19, "PBE0-D3(BJ)": 0.17, "r²SCAN-D4": 0.14, "B2GP-PLYP-D3(BJ)": -0.64}}, "starts_relaxed": {"by the learned potential": 78, "by DFT": 4}, "in_ωB97X-D3(BJ)": {"parts": [{"part": "W", "count": 1, "Hirshfeld_charge_e": 0.32, "Hirshfeld_spin": 2.03}, {"part": "Cp", "count": 1, "distances_Å": {"W–C": [2.261, 2.262, 2.369, 2.369, 2.413]}, "Hirshfeld_charge_e": 0.04, "Hirshfeld_spin": 0.29}, {"part": "NO", "count": 1, "distances_Å": {"W–N": 1.787}, "Hirshfeld_charge_e": -0.35, "Hirshfeld_spin": -0.31}], "angles_degrees": {"Cp–W–N": [135]}, "zero_point_energy_eV": 2.509, "atoms_Å": "W 0.000 0.000 0.000; C -1.138 1.120 1.809; C -0.267 0.134 2.350; C -0.671 -1.137 1.836; C -1.812 -0.926 0.988; C -2.102 0.473 0.986; H -1.081 2.192 1.998; H 0.563 0.314 3.032; H -0.226 -2.102 2.076; H -2.377 -1.704 0.476; H -2.915 0.958 0.446; N 0.648 -1.196 -1.159; O 1.052 -2.037 -1.905"}}, {"species": "WCp(NO)⁺", "spin": "doublet", "⟨S²⟩_in_ωB97M-V": 1.22, "spins_relaxed": ["doublet", "quartet", "sextet"], "electronic_energies_of_other_low_spins_over_this_one_eV": {"sextet": {"ωB97M-V": 0.33, "PBE0-D3(BJ)": 0.44, "r²SCAN-D4": 0.56, "B2GP-PLYP-D3(BJ)": 0.37}, "quartet": {"ωB97M-V": 0.48, "PBE0-D3(BJ)": 0.54, "r²SCAN-D4": 0.64, "B2GP-PLYP-D3(BJ)": 0.53}}, "starts_relaxed": {"by the learned potential": 60, "by DFT": 7}, "in_ωB97X-D3(BJ)": {"parts": [{"part": "W", "count": 1, "Hirshfeld_charge_e": 0.66, "Hirshfeld_spin": 1.51}, {"part": "Cp", "count": 1, "distances_Å": {"W–C": [2.229, 2.229, 2.291, 2.295, 2.349]}, "Hirshfeld_charge_e": 0.4, "Hirshfeld_spin": 0.18}, {"part": "NO", "count": 1, "distances_Å": {"W–N": 1.819}, "Hirshfeld_charge_e": -0.07, "Hirshfeld_spin": -0.69}], "angles_degrees": {"Cp–W–N": [123]}, "zero_point_energy_eV": 2.543, "atoms_Å": "W 0.000 0.000 0.000; C -1.496 0.949 1.541; C -0.914 -0.228 2.092; C -1.257 -1.341 1.261; C -2.057 -0.842 0.178; C -2.190 0.571 0.355; H -1.421 1.958 1.950; H -0.296 -0.277 2.991; H -0.987 -2.383 1.433; H -2.499 -1.438 -0.621; H -2.727 1.244 -0.316; N 0.618 -1.314 -1.096; O 0.841 -2.266 -1.721"}}, {"species": "WCp(NO)⁻", "spin": "quartet", "⟨S²⟩_in_ωB97M-V": 3.8, "spins_relaxed": ["doublet", "quartet", "sextet"], "electronic_energies_of_other_low_spins_over_this_one_eV": {"doublet": {"ωB97M-V": 0.29, "PBE0-D3(BJ)": 0.26, "r²SCAN-D4": 0.24, "B2GP-PLYP-D3(BJ)": 0.08}}, "starts_relaxed": {"by the learned potential": 60, "by DFT": 7}, "in_ωB97X-D3(BJ)": {"parts": [{"part": "W", "count": 1, "Hirshfeld_charge_e": 0.01, "Hirshfeld_spin": 2.62}, {"part": "Cp", "count": 1, "distances_Å": {"W–C": [2.37, 2.37, 2.424, 2.425, 2.449]}, "Hirshfeld_charge_e": -0.37, "Hirshfeld_spin": 0.42}, {"part": "NO", "count": 1, "distances_Å": {"W–N": 1.764}, "Hirshfeld_charge_e": -0.63, "Hirshfeld_spin": -0.04}], "angles_degrees": {"Cp–W–N": [147]}, "zero_point_energy_eV": 2.462, "atoms_Å": "W 0.000 0.000 0.000; C -1.100 1.261 1.788; C -0.283 0.262 2.394; C -0.777 -1.015 1.996; C -1.911 -0.804 1.149; C -2.111 0.603 1.028; H -0.979 2.339 1.895; H 0.574 0.444 3.043; H -0.374 -1.983 2.297; H -2.521 -1.582 0.691; H -2.896 1.091 0.451; N 0.743 -0.989 -1.258; O 1.258 -1.691 -2.136"}}], "notes_on_the_results": {"doubts": ["ωB97M-V is 0.39 eV from CCSD(T) for e⁻ + WCp(NO) → WCp⁺ + NO⁻ + e⁻, so the main value is unsure.", "CCSD(T) is unsure, since its triples move it by 0.64 eV for e⁻ + WCp(NO) → WCp⁺ + NO + 2 e⁻ (and over 0.6 eV for 2 more thresholds).", "The quintet of WCp(NO) lies too close to its triplet to be sure of its spin.", "The methods disagree on the spin of WCp(NO): the singlet is lower in B2GP-PLYP-D3(BJ), by up to 0.64 eV. The relaxed WCp(NO) is taken as the triplet in every method.", "In ωB97M-V, WCp(NO) is a mixture of spins (⟨S²⟩ is 2.22, against 2.00 for a pure triplet), and no energy is corrected for that.", "In ωB97M-V, WCp(NO)⁺ is a mixture of spins (⟨S²⟩ is 1.22, against 0.75 for a pure doublet), and no energy is corrected for that.", "In the reference determinant of B2GP-PLYP-D3(BJ), WCp(NO)⁻ is a mixture of spins (⟨S²⟩ is 4.08, against 3.75 for a pure quartet), which makes B2GP-PLYP-D3(BJ) less sure.", "The doublet of W(NO) lies too close to its quartet to be sure of its spin.", "In ωB97M-V, W(NO) is a mixture of spins (⟨S²⟩ is 4.22, against 3.75 for a pure quartet), and no energy is corrected for that.", "The methods disagree on the spin of W(NO)⁺: the singlet is lower in B2GP-PLYP-D3(BJ), by up to 0.27 eV. The relaxed W(NO)⁺ is taken as the quintet in every method.", "In the reference determinant of B2GP-PLYP-D3(BJ), W(NO)⁺ is a mixture of spins (⟨S²⟩ is 6.52, against 6.00 for a pure quintet), which makes B2GP-PLYP-D3(BJ) less sure.", "The methods disagree on the spin of W(NO)⁻: the singlet is lower in B2GP-PLYP-D3(BJ), by up to 0.29 eV. The relaxed W(NO)⁻ is taken as the triplet in every method.", "In ωB97M-V, W(NO)⁻ is a mixture of spins (⟨S²⟩ is 2.31, against 2.00 for a pure triplet), and no energy is corrected for that.", "The sextet of WCp lies too close to its quartet to be sure of its spin.", "WCp keeps 1 imaginary mode, of up to 73i cm⁻¹, which pushing the atoms that way didn't remove.", "The methods disagree on the spin of WCp⁺: the triplet is lower in B2GP-PLYP-D3(BJ), by up to 0.04 eV. The relaxed WCp⁺ is taken as the quintet in every method.", "The methods disagree on the spin of WCp⁻: the singlet is lower in B2GP-PLYP-D3(BJ), by up to 0.04 eV. The relaxed WCp⁻ is taken as the triplet in every method.", "The quintet of WCp⁻ lies too close to its triplet to be sure of its spin.", "The septet of WCp⁻ lies too close to its triplet to be sure of its spin.", "In the reference determinant of B2GP-PLYP-D3(BJ), WCp⁻ is a mixture of spins (⟨S²⟩ is 2.57, against 2.00 for a pure triplet), which makes B2GP-PLYP-D3(BJ) less sure.", "In ωB97M-V, WCp(NO)⁺ at the neutral's structure is a mixture of spins (⟨S²⟩ is 1.53, against 0.75 for a pure doublet), and no energy is corrected for that.", "In the reference determinant of B2GP-PLYP-D3(BJ), WCp(NO)⁻ at the neutral's structure is a mixture of spins (⟨S²⟩ is 4.14, against 3.75 for a pure quartet), which makes B2GP-PLYP-D3(BJ) less sure.", "In ωB97M-V, WCp(NO) at the anion's structure is a mixture of spins (⟨S²⟩ is 2.55, against 2.00 for a pure triplet), and no energy is corrected for that."]}, "run_times": ["search over shapes, conformers and spins, with the learned potential OrbMol-v2, 3 runs (3 to 13 atoms): 14 to 89 s each on 4 vCPUs (AMD EPYC).", "ωB97X-D3(BJ) relaxations of a neutral species, with its vibrations, and its single points in four functionals and with spin–orbit coupling, and its ions at that structure, its Hartree–Fock orbitals and its dipole in small fields, in PySCF, 2 runs (11 to 13 atoms): 2,002 to 4,436 s each on 8 vCPUs (AMD EPYC, Intel Xeon).", "CCSD(T) in a quadruple-zeta basis, in PySCF, 6 runs (13 atoms): 5,698 to 16,401 s each on 32 vCPUs (AMD EPYC, Intel Xeon).", "search over the ions' shapes, conformers and spins, with the learned potential OrbMol-v2, 4 runs (3 to 13 atoms): 27 to 132 s each on 4 vCPUs (AMD EPYC).", "ωB97X-D3(BJ) relaxations of a cation, with its vibrations, and its single points in four functionals and with spin–orbit coupling, in PySCF, 2 runs (11 to 13 atoms): 1,212 to 1,962 s each on 8 vCPUs (AMD EPYC).", "ωB97X-D3(BJ) relaxations of an anion, with its vibrations, and its single points in four functionals and with spin–orbit coupling, in PySCF, 2 runs (11 to 13 atoms): 3,289 s each on 8 vCPUs (AMD EPYC).", "ωB97X-D3(BJ) relaxations of a neutral species, with its vibrations, and its single points in four functionals and with spin–orbit coupling, and its ions at that structure, its Hartree–Fock orbitals and its dipole in small fields, in PySCF, 3 runs (2 to 10 atoms): 32 to 519 s each on 4 vCPUs (AMD EPYC, Intel Xeon).", "CCSD(T) in a quadruple-zeta basis, in PySCF, 6 runs (3 to 10 atoms): 145 to 487 s each on 8 vCPUs (AMD EPYC, Intel Xeon).", "ωB97X-D3(BJ) relaxations of a cation, with its vibrations, and its single points in four functionals and with spin–orbit coupling, in PySCF, 3 runs (2 to 10 atoms): 20 to 583 s each on 4 vCPUs (AMD EPYC).", "ωB97X-D3(BJ) relaxations of an anion, with its vibrations, and its single points in four functionals and with spin–orbit coupling, in PySCF, 3 runs (2 to 10 atoms): 55 to 441 s each on 4 vCPUs (AMD EPYC, Intel Xeon).", "CCSD(T) in a quadruple-zeta basis, in PySCF, 6 runs (11 atoms): 931 to 7,100 s each on 16 vCPUs (AMD EPYC, Intel Xeon).", "CCSD(T) in a quadruple-zeta basis, in PySCF, 3 runs (2 atoms): 9 to 22 s each on 4 vCPUs (AMD EPYC)."]}